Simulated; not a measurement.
{"formula": "CaCu2O4", "space_group": "I4_1/a", "property": "barrier to an ion's migration", "of": {"ion": "Ca", "charge": 2, "mechanism": "vacancy", "path": "the easiest"}, "method": {"name": "HSE06 in a supercell, on paths from nudged elastic bands in the learned potential PET-MAD", "program": "The DFT code, with UPET 0.3.1 and ASE 3.30 for the paths", "known_error": "In our tests on 21 barriers of charged defects in insulators, nearly all of them vacancies, HSE06 missed the measured one by 0.16 eV on average and was too low in 17, where r²SCAN missed by 0.13 eV."}, "notes": ["The barrier is the least energy, above the lowest form of one isolated vacancy, at which the hops that were found join into an endless path. The energy to make the vacancy, its binding to other defects, and zero-point motion are left out.", "The supercell has 56 atoms and repeats every 8.1 Å, with the crystal's lattice held. The vacancy is made by removing Ca²⁺, against a uniform background charge, so no polaron goes with it. The lattice is r²SCAN's, and HSE06's own could give another barrier. The potential has no notion of charge, so its own energies may be those of another charge.", "The potential's own figures and the size corrections come from structures that the learned potential PET-MAD relaxed and DFT didn't. The potential was trained on r²SCAN, and has no notion of charge.", "Each energy has its own size correction, for the strain between the defect and its periodic copies, which the potential finds in a cell of 224 atoms. By a sum over point charges, the charge's interaction with its copies makes the barrier too high by about 0.9 eV divided by the static permittivity, which wasn't calculated.", "HSE06 samples the supercell's whole zone with a mesh of 8 k-points.", "The search follows a limited number of forms and hops, and can miss a lower path.", "Fixed settings of the search for hops, unless a run says otherwise: BFGS relaxes the defect's forms to 0.015 eV/Å or for 150 steps, whichever comes first. Each hop is first relaxed halfway along, in up to 5 of the roomiest ways past the atoms in between. Only hops that may bear on a barrier, and a few more, get a band, by one of those ways. Another way gets one only if its middle lies below that band's top, so a lower way can be missed. A band starts with 5 to 9 images between its ends, and has springs of 1 eV/Å² and the improved tangent. FIRE moves it to 0.3 eV/Å or for 25 steps, and then, with its top image climbing and looser limits for the others, to 0.04 eV/Å or for 80 steps. A band that passes a resting place is split there. A top image that hasn't settled is then moved on its own, by BFGS. A hop is given up if its ends relax to other places, if over 0.12 eV/Å is left on its top image, or if an atom jumps over 2.2 Å between images. In a larger cell BFGS relaxes each form and saddle to 0.01 eV/Å or for 110 steps, with a saddle kept from moving along its unstable mode, or along its band if none is found. It counts as lost there if its fastest atom's distance to one of its 4 nearest neighbours changes by over 0.3 Å. Any band still running 120 minutes into the search is stopped, and so is any relaxation at 180 minutes.", "Fixed settings of the denser bands in PET-MAD: up to 12 hops that still have no saddle, and may decide the easiest path or the barrier that was asked for, get such bands from two starts, and keep the lower. Those have 7 to 35 images between their ends, whatever number the run has set, and springs of 5 eV/Å². FIRE moves them whole for up to 250 steps, and only then do their top images climb, by BFGS. They are given up 220 minutes into the search, and in this potential the search's other two limits on time are 180 minutes longer than usual.", "Fixed settings of DFT's correction of a hop: it takes up to 10 quasi-Newton steps, which start from the potential's force constants and move no atom over 0.2 Å. They end once the next is predicted to change the energy by under 0.02 eV, or 0.06 after the last that is allowed, and that change is added. A saddle whose first forces reach 0.15 eV/Å (rms) is also tested by a step off it, if any step is left. HSE06 takes its own such steps after the semilocal functional's, from that one's geometry and force constants wherever it has settled the cell.", "The remaining notes are on the crystal's structure and ground state.", "In our tests on oxides and fluorides of Cu or Ag that is beyond divalent, the gap in r²SCAN was typically 45 to 65% narrower than HSE06's, which may itself be too wide."], "caution": "The crystal's structure or ground state is in some doubt; see the notes after the results.", "values": {"barrier_eV": 1.72, "path_crosses_the_crystal": "in all three directions", "hops_calculated_in_DFT": [{"between": "two Ca sites", "length_Å": 3.69, "direction": "along ⟨201⟩", "saddle_above_the_lowest_form_eV": 1.72}], "neighbours_of_the_moving_ion": {"at_the_limiting_saddle": "2 O at 2.09 Å, 4 more O at 2.54 to 2.59 Å and 6 Cu at 3.01 to 3.33 Å", "nearest_other_atom_there": "O at 3.22 Å", "nearest_O_there_had_they_not_moved": "1.59 Å", "nearest_O_when_it_is_on_its_lattice_site": "8 at 2.42 to 2.46 Å"}, "size_correction_in_the_barrier_eV": -0.01, "by_the_learned_potential_alone": {"barrier_eV": 1.53, "energies_along_the_limiting_hop_without_size_correction_eV": [0.0, 0.27, 0.85, 1.32, 1.54, 1.3, 0.83, 0.26, 0.0], "limiting_hop_bows_by_Å": 0.1}}, "structure": {"origin_choice": 2, "cell": {"a": 5.706, "c": 9.391}, "sites": [["Ca", "4a", 0, 0.25, 0.125], ["Cu", "8d", 0, 0, 0.5], ["O", "16f", 0.1423, 0.0246, 0.3257]], "relaxed_in": "r²SCAN", "starting_structure": "a calculated one from the Materials Project"}, "ground_state": {"method": "r²SCAN", "program": "dft", "energy_above_hull_meV_per_atom": 0, "magnetic_order": "none"}, "notes_on_the_results": {"notes": ["For comparison, r²SCAN by the DFT code puts the limiting saddle 1.75 eV above the same form of the vacancy, with the same correction for the cell's size, where HSE06 has 1.72.", "On the vacancy as r²SCAN had relaxed it, HSE06 found forces of 0.20 eV/Å (rms), and took 1 step, which moved atoms by up to 0.05 Å. On the saddle as r²SCAN had relaxed it, HSE06 found forces of 0.20 eV/Å (rms), and took 1 step, which moved atoms by up to 0.06 Å.", "In the supercell the potential has 1.54 eV for the saddle that limits its own easiest path, and on the same structures, with no atom moved, a second potential, PET-OMat, has 1.67 eV.", "The remaining notes are on the crystal's structure and ground state.", "Learned potentials relaxed some other structures of this formula and put them higher, and DFT didn't calculate them, so one may still be lower."]}, "run_times": {"this_property": ["HSE06 single point, 6 runs: from 15 s (14 atoms, 4×4×4 k-mesh) to 84 s (55 atoms, 8 k-points, charged cell) on 16 vCPUs (AMD EPYC), summing to 7.0 min.", "r²SCAN single point (14 atoms, 4×4×4 k-mesh): 4 s on 4 vCPUs (AMD EPYC 9R45).", "The learned potential PET-MAD, relaxations and nudged elastic bands for a vacancy's hops, then single points of the smaller cell in PET-OMat (55 atoms, at least 1 path, minima and saddles relaxed again with 223 atoms): 61 s on 16 vCPUs (Intel Xeon).", "The learned potential PET-MAD, finite-difference Hessian to precondition DFT's steps, 2 runs (55 atoms): 39 to 40 s each on 4 vCPUs (AMD EPYC).", "r²SCAN single point, 5 runs (55 atoms, 8 k-points, charged cell): 17 to 34 s each on 4 vCPUs (AMD EPYC), summing to 2.2 min.", "Together these used 2.4 vCPU-hours."]}}